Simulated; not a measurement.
{"formula": "SrCa2Te3", "space_group": "Immm", "property": "point defect", "of": {"defect": "N on Te's site", "site": ["Te", "4j", 0.5, 0, 0.1738]}, "method": {"name": "HSE06 supercell at one k-point, with the atoms held where r²SCAN+rVV10 left them after a search in PBEsol, and corrected for its size", "program": "VASP 6.6.1, with our DFT code for the band gap and the permittivities, and pydefect 0.10.1 for the correction", "known_error": "Only two deep acceptors' levels were checked, which were 0.06 and 0.13 eV deeper than measured; it binds localised holes less deeply than our study in r²SCAN, by up to 2 eV in the widest gaps."}, "notes": ["Charges from +3 to −1 were calculated, in a supercell of 48 atoms whose images lie 11.2 Å apart. There, at one mean-value k-point, away from Γ, VASP relaxed 18 defect structures with PBEsol, and then, with r²SCAN+rVV10, the best at each charge that the defect held. A relaxation stops, often at its first step in the second functional, once it is predicted to gain under 4 meV more in the first or 8 meV in the second, and that gain is counted. One that runs out of steps may have up to 50 meV left. The size correction (after Kumagai and Oba) uses a static permittivity of 11.0 to 11.6 by axis. Of two sites it is on the one that is lowest at a charge of −1, by 0.06 eV in PBEsol. Its other charges were started only there, and on another site its levels may differ.", "The remaining notes are on the crystal's structure and ground state.", "The gap in r²SCAN+rVV10 is typically 20 to 30% too narrow, by our tests.", "With spin–orbit coupling a gap in r²SCAN+rVV10 is usually too narrow, so it needn't be nearer the real one than the gap without."], "caution": "Some of these results are doubtful; see the notes after them.", "values": {"host_band_gap_eV": 2.33, "stable_charges": null, "transition_levels": [{"charges": "+2/0", "above_valence_band_eV": null, "below_conduction_band_eV": null}, {"charges": "0/-1", "above_valence_band_eV": 0.54, "below_conduction_band_eV": 1.79}]}, "structure": {"cell": {"a": 4.561, "b": 6.472, "c": 13.688}, "sites": [["Sr", "2a", 0, 0, 0], ["Ca", "4i", 0, 0, 0.3345], ["Te", "2d", 0.5, 0, 0.5], ["Te", "4j", 0.5, 0, 0.1738]], "relaxed_in": "r²SCAN+rVV10", "starting_structure": "a calculated one from the Alexandria database"}, "ground_state": {"method": "r²SCAN+rVV10", "program": "our DFT code", "energy_above_hull_meV_per_atom": 11, "magnetic_order": "none"}, "notes_on_the_results": {"notes": ["VASP then ran HSE06 on four of the defect's structures and on the perfect cell, with the atoms held. Those are the states that were stable in r²SCAN or might become so, and the hybrid hasn't tested any other charge. The valence-band top is the perfect cell's highest level, moved by r²SCAN's step from its k-point to the true top, and the gap of 2.3 eV is HSE06's by our DFT code. These values leave out spin–orbit coupling, which narrows the ground state's gap by 0.27 eV.", "The study in r²SCAN has these doubts. The closed shell at a charge of +1 came out unstable beside a stable open one, from whose structure it wasn't started. So a lower form or spin of it may have been missed, and its energy and levels aren't settled. The hybrid ran only on its structures, so a level beside a charge of +1 isn't settled here either.", "As the Fermi level rises through the gap, the defect's charge seems to go from +2 to 0, then −1. (+2/0) isn't settled, and came out 0.43 eV above the valence-band top and 1.90 eV below the conduction-band bottom. It takes more than one electron at once (negative U), and there the charge +1 lies 0.20 eV higher. (0/−1) lies 0.54 eV above the valence-band top and 1.79 eV below the conduction-band bottom.", "Counting from the valence-band top, the study from r²SCAN+rVV10's energies, in the same gap, has (+2/0) unsettled at 0.22 eV; (0/−1) at 0.54 eV. That study's energy at a charge of 0 isn't plain r²SCAN's, whose self-interaction tends to spread a carrier. The trapped hole's energy is taken from its orbital, as calculated in the same structure without that carrier. Not all of that study's levels are settled.", "At a charge of −1, it has 3 Ca at 2.34 to 2.41 Å and 2 Sr at 2.86 Å, where Te had 4 Ca at 3.17 to 3.24 Å and 2 Sr at 3.30 Å (of which 1 Ca is now 3.84 Å away), and lies 0.4 Å off the site, and 2 Ca atoms have moved 0.8 Å towards the defect's site. At a charge of 0, with one unpaired electron and 88% of the atoms' spin on one N, it has 3 Ca at 2.38 to 2.53 Å and 2 Sr at 3.13 to 3.25 Å, where Te had 4 Ca at 3.17 to 3.24 Å and 2 Sr at 3.30 Å (of which 1 Ca is now 4.05 Å away), and lies 0.4 Å off the site. At a charge of +2, with one unpaired electron and 79% of the atoms' spin on one N, it has 1 Te at 2.04 Å and 2 Ca at 2.34 Å, where Te had 4 Ca at 3.17 to 3.24 Å and 2 Sr at 3.30 Å (of which 2 Sr are now 5.71 Å away and 2 Ca are now 4.38 Å away), and lies 2.6 Å off the site.", "With self-interaction taken out, the study in r²SCAN traps a hole 0.54 eV from the valence-band top, at a charge of 0. Methods can differ by half an eV or more on such a carrier, even on one structure.", "At a charge of +2 it has moved so far that it is really an interstitial beside a vacancy. Only the nearest neighbours are listed, so longer bonds may be left out."]}, "run_times": {"this_property": ["Our DFT code, r²SCAN single point, 2 runs (6 atoms): 6 s (48 k-points) and 11 s (192 k-points) on 4 vCPUs (AMD EPYC).", "Our DFT code, r²SCAN single point with band energies, 3 runs (6 atoms, 48 k-points): from 11 s (bands at 18 k-points) to 15 s (bands at 38 k-points) on 4 vCPUs (AMD EPYC), summing to 39 s.", "Our DFT code, HSE06 single point with band energies (6 atoms, 48 k-points, bands at 2 k-points): 47 s on 16 vCPUs (Intel Xeon).", "Our DFT code, r²SCAN single point with band energies (6 atoms, 135 k-points, bands at 4 k-points): 7 s on 4 vCPUs (Intel Xeon).", "Our DFT code, r²SCAN DFPT Γ-point phonons, permittivity and Born charges with their ground state (6 atoms, 72 k-points, further k-points of its own for the field's response): 32 s on 16 vCPUs (Intel Xeon).", "pydefect, finite-size charge corrections, 35 runs: 1 to 4 s each on 4 vCPUs (AMD EPYC), summing to 84 s.", "Its runs, timed or not, include those on the perfect crystal, and the semilocal search for the defect's structures."]}}